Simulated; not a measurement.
{"material": "amorphous Ti₀.₆Sn₀.₄O₂ on GaN", "family": "amorphous insulators on GaN and silicon carbide", "design": {"channel": "GaN", "host": "Ti", "guest": "Sn", "share": 0.4, "nitrogen": 0}, "what": "one cell of amorphous Ti₀.₆Sn₀.₄O₂", "formula": "Sn14Ti21O70", "method": "Quenched from the melt with the learned potential PET-MAD, which also gave the vibrations, and relaxed with its cell in r²SCAN (our DFT code). The gap with vibrations is from one snapshot, so its difference from the gap at rest is noisy. A gap is at Γ. It passes over one filled level for every 20 anions, and up to as many empty ones that are spread over fewer than ten atoms. The optical permittivity is from r²SCAN in VASP.", "check_against_measurements": {"summary": "Barriers for holes were compared with 18 photoemission values from three groups, mostly of simple oxides on GaN. A change of insulator within one group's values was 0.63 eV off, against 1.03 eV for predicting no change, but among the metal oxides alone it was hardly better than predicting no change. Barriers for electrons failed the same check (1.6 eV off, no better than no change), and oxynitrides, the interface's own dipole and the other properties are unchecked.", "properties": {"barrier for holes": {"bar": "missed, with an error in a change of 0.63 eV, where 0.5 was allowed and predicting no change gives 1.03", "least_change_taken_as_resolved": "0.65 eV"}}, "failed": {"barrier for electrons": "an error in a change of 1.63 eV, against a bar of 0.50 and 1.60 for predicting no change"}}, "known_limit": "Against 12 measured cases on GaN and SiC, ten of this method's conduction edges were within about 0.8 eV, as often high as low. MgO's was about 3 eV too low, and that of an oxide of Al and Ti 1.5 eV too high. So a change in the barrier for electrons between insulators was no better than predicting none.", "caveats": ["By our own rule, a cell is partly crystallised if its cations' strongest Bragg peak is over half a perfect crystal's. Glassy ones have 0.15 to 0.4 of it, and some lie between.", "The hybrid's gaps of these glasses can miss those of real films by about 2 eV either way. Silica's is 9.9 eV against a measured 8.9 (Afanas'ev and Stesmans, 2000), and MgO's barriers on GaN are 2.3 eV for holes and 0.1 for electrons, against a measured 1.2 and 2.8 (Supardan and colleagues, 2019)."], "quench_ps": 14.7, "partly_crystallised": false, "density_g_cm3": 4.525, "optical_permittivity_zz": 4.355, "gap_ev": {"r2scan": 2.825, "hse06": 3.919, "dielectric_dependent_pbe0": 4.477, "dielectric_dependent_pbe0_with_vibrations": 4.407}, "cations": {"Sn": {"anions_around": 5.571, "median_bond_angstrom": 2.056}, "Ti": {"anions_around": 5.524, "median_bond_angstrom": 1.93}}, "largest_force_left_ev_angstrom": 0.041, "structure_from_learned_potential": {"lattice_angstrom": [[11.199, 0.0, 0.0], [0.0, 11.199, 0.0], [0.0, 0.0, 11.199]], "sites_fractional": [["O", 0.536, 0.135, 0.3424], ["Sn", 0.9592, 0.7405, 0.1235], ["Ti", 0.3398, 0.9343, 0.6331], ["O", 0.7953, 0.2499, 0.611], ["Sn", 0.2445, 0.6937, 0.1013], ["Sn", 0.8622, 0.6064, 0.6266], ["O", 0.4198, 0.3061, 0.6557], ["O", 0.864, 0.7171, 0.3554], ["O", 0.0761, 0.7739, 0.2662], ["O", 0.9464, 0.7643, 0.5832], ["O", 0.1791, 0.2973, 0.8682], ["O", 0.1742, 0.3413, 0.558], ["O", 0.1589, 0.0995, 0.3826], ["Ti", 0.1302, 0.954, 0.0252], ["O", 0.1892, 0.9004, 0.6435], ["Ti", 0.898, 0.1789, 0.5195], ["Sn", 0.7022, 0.9446, 0.0902], ["Ti", 0.3284, 0.2712, 0.7943], ["Sn", 0.1043, 0.449, 0.4341], ["Sn", 0.3354, 0.6968, 0.4098], ["O", 0.0002, 0.9937, 0.7731], ["O", 0.3244, 0.2495, 0.4154], ["O", 0.7295, 0.8928, 0.925], ["O", 0.2427, 0.4729, 0.0685], ["O", 0.0352, 0.8327, 0.99], ["Sn", 0.3804, 0.4501, 0.1841], ["Ti", 0.1633, 0.9343, 0.3048], ["O", 0.3512, 0.0744, 0.5474], ["O", 0.5715, 0.3712, 0.5103], ["Ti", 0.9215, 0.5309, 0.8976], ["O", 0.082, 0.5538, 0.8311], ["O", 0.0612, 0.8905, 0.4389], ["O", 0.0312, 0.4215, 0.0001], ["O", 0.313, 0.0704, 0.2147], ["O", 0.6508, 0.8283, 0.4487], ["Ti", 0.4425, 0.5831, 0.8904], ["O", 0.0505, 0.1071, 0.9747], ["Ti", 0.2434, 0.2017, 0.2729], ["Ti", 0.6135, 0.4948, 0.3915], ["O", 0.5124, 0.4285, 0.2949], ["O", 0.8521, 0.6719, 0.7999], ["O", 0.056, 0.0083, 0.1778], ["O", 0.8233, 0.0779, 0.084], ["Ti", 0.0704, 0.1378, 0.8024], ["Ti", 0.4848, 0.1407, 0.1884], ["O", 0.0857, 0.6163, 0.1015], ["O", 0.3471, 0.6317, 0.235], ["O", 0.671, 0.9545, 0.2705], ["O", 0.4372, 0.9356, 0.7653], ["Ti", 0.7171, 0.7782, 0.2989], ["O", 0.483, 0.606, 0.4603], ["O", 0.3783, 0.2708, 0.168], ["O", 0.8799, 0.283, 0.1496], ["O", 0.2298, 0.1575, 0.713], ["O", 0.8061, 0.176, 0.3724], ["Ti", 0.7166, 0.7579, 0.8445], ["O", 0.6927, 0.5849, 0.5615], ["Sn", 0.7931, 0.3131, 0.7768], ["Ti", 0.8669, 0.3293, 0.3118], ["O", 0.9577, 0.2392, 0.7905], ["O", 0.2191, 0.4134, 0.2873], ["O", 0.2349, 0.8673, 0.1284], ["Ti", 0.0105, 0.7236, 0.4195], ["O", 0.6583, 0.8019, 0.7054], ["O", 0.6318, 0.3994, 0.7596], ["O", 0.8195, 0.4143, 0.9308], ["O", 0.992, 0.4604, 0.2747], ["O", 0.52, 0.0045, 0.0634], ["O", 0.4808, 0.532, 0.0517], ["O", 0.8361, 0.8487, 0.1803], ["Sn", 0.0092, 0.9347, 0.6076], ["Ti", 0.529, 0.4408, 0.6564], ["Ti", 0.1763, 0.454, 0.908], ["O", 0.888, 0.4644, 0.7281], ["O", 0.2474, 0.9891, 0.9197], ["O", 0.688, 0.431, 0.1093], ["O", 0.6071, 0.6517, 0.9147], ["O", 0.6137, 0.209, 0.1292], ["O", 0.4053, 0.7974, 0.5564], ["O", 0.6294, 0.7757, 0.1362], ["O", 0.7167, 0.2165, 0.9054], ["O", 0.7593, 0.4246, 0.3672], ["O", 0.9805, 0.3038, 0.4326], ["Ti", 0.0909, 0.4164, 0.1527], ["Sn", 0.6557, 0.6011, 0.0897], ["Sn", 0.4195, 0.0142, 0.9181], ["Ti", 0.7351, 0.2884, 0.0493], ["O", 0.658, 0.6214, 0.2816], ["O", 0.4852, 0.5968, 0.7137], ["O", 0.1054, 0.2483, 0.1765], ["O", 0.421, 0.1877, 0.8895], ["O", 0.2925, 0.8596, 0.3593], ["O", 0.6, 0.0924, 0.5648], ["Sn", 0.4791, 0.2064, 0.5018], ["Sn", 0.6908, 0.0288, 0.4302], ["O", 0.9748, 0.5599, 0.4954], ["O", 0.3273, 0.682, 0.9417], ["Sn", 0.5686, 0.721, 0.5797], ["O", 0.1771, 0.6244, 0.4431], ["Ti", 0.9703, 0.1351, 0.1119], ["Ti", 0.2042, 0.1815, 0.5387], ["O", 0.0481, 0.1218, 0.5851], ["O", 0.8413, 0.6326, 0.0322], ["O", 0.8514, 0.0114, 0.5258], ["O", 0.3507, 0.4466, 0.8469]]}, "structure_after_r2scan": {"lattice_angstrom": [[11.013, -0.255, -0.057], [-0.255, 10.995, 0.064], [-0.057, 0.064, 11.483]], "sites_fractional": [["O", 0.5266, 0.1239, 0.3422], ["Sn", 0.9657, 0.741, 0.127], ["Ti", 0.3413, 0.9307, 0.6333], ["O", 0.7977, 0.2467, 0.6171], ["Sn", 0.261, 0.6901, 0.0934], ["Sn", 0.8645, 0.6021, 0.6303], ["O", 0.4163, 0.3142, 0.6534], ["O", 0.8572, 0.7245, 0.3656], ["O", 0.0712, 0.7813, 0.2719], ["O", 0.9462, 0.7634, 0.5842], ["O", 0.1837, 0.2889, 0.8789], ["O", 0.1736, 0.3513, 0.5529], ["O", 0.1532, 0.1064, 0.3836], ["Ti", 0.1355, 0.9554, 0.0307], ["O", 0.1884, 0.8975, 0.649], ["Ti", 0.8913, 0.1779, 0.5186], ["Sn", 0.6953, 0.9398, 0.0884], ["Ti", 0.3308, 0.2761, 0.7924], ["Sn", 0.1016, 0.4539, 0.4299], ["Sn", 0.3422, 0.701, 0.4019], ["O", 0.9986, 0.9909, 0.7691], ["O", 0.3269, 0.2566, 0.4172], ["O", 0.726, 0.8954, 0.9255], ["O", 0.2473, 0.4781, 0.069], ["O", 0.034, 0.8339, 0.9906], ["Sn", 0.3866, 0.4499, 0.1832], ["Ti", 0.168, 0.9426, 0.3072], ["O", 0.3433, 0.0783, 0.5531], ["O", 0.5764, 0.3674, 0.509], ["Ti", 0.9232, 0.5337, 0.8981], ["O", 0.0868, 0.5562, 0.8412], ["O", 0.0679, 0.8931, 0.4449], ["O", 0.0318, 0.4185, 0.0047], ["O", 0.2962, 0.0666, 0.2228], ["O", 0.6439, 0.8265, 0.4442], ["Ti", 0.4493, 0.586, 0.8856], ["O", 0.0454, 0.1038, 0.9793], ["Ti", 0.2388, 0.2091, 0.2783], ["Ti", 0.6153, 0.4949, 0.3911], ["O", 0.5121, 0.4201, 0.2983], ["O", 0.856, 0.6723, 0.7998], ["O", 0.0561, 0.0055, 0.1781], ["O", 0.8158, 0.0807, 0.0864], ["Ti", 0.0713, 0.1356, 0.813], ["Ti", 0.4772, 0.1323, 0.1903], ["O", 0.0936, 0.6185, 0.1132], ["O", 0.358, 0.6348, 0.2321], ["O", 0.6702, 0.9504, 0.266], ["O", 0.4357, 0.9327, 0.7671], ["Ti", 0.7167, 0.7774, 0.2956], ["O", 0.4846, 0.6058, 0.4565], ["O", 0.3764, 0.2667, 0.168], ["O", 0.8795, 0.2834, 0.1528], ["O", 0.221, 0.1671, 0.7119], ["O", 0.7925, 0.176, 0.3751], ["Ti", 0.7236, 0.7646, 0.8376], ["O", 0.6895, 0.5806, 0.567], ["Sn", 0.7918, 0.3036, 0.7813], ["Ti", 0.8591, 0.327, 0.3098], ["O", 0.9578, 0.2353, 0.797], ["O", 0.2207, 0.4143, 0.2848], ["O", 0.2422, 0.8632, 0.1212], ["Ti", 0.0098, 0.7278, 0.4217], ["O", 0.6645, 0.808, 0.7005], ["O", 0.6349, 0.3962, 0.758], ["O", 0.819, 0.4091, 0.9303], ["O", 0.9918, 0.4666, 0.2758], ["O", 0.5101, 0.9998, 0.0622], ["O", 0.4844, 0.5301, 0.0479], ["O", 0.8333, 0.8402, 0.1755], ["Sn", 0.0085, 0.937, 0.6069], ["Ti", 0.539, 0.4434, 0.6516], ["Ti", 0.1762, 0.4478, 0.915], ["O", 0.891, 0.4622, 0.7336], ["O", 0.2446, 0.0062, 0.9198], ["O", 0.6906, 0.4272, 0.1091], ["O", 0.6174, 0.6496, 0.9093], ["O", 0.6105, 0.2037, 0.1344], ["O", 0.4048, 0.7961, 0.5542], ["O", 0.6191, 0.7707, 0.1312], ["O", 0.7088, 0.2077, 0.9088], ["O", 0.762, 0.4298, 0.368], ["O", 0.9775, 0.3021, 0.4254], ["Ti", 0.0886, 0.4237, 0.1558], ["Sn", 0.6613, 0.5999, 0.0851], ["Sn", 0.4219, 0.0169, 0.9124], ["Ti", 0.734, 0.2831, 0.0493], ["O", 0.6595, 0.6173, 0.274], ["O", 0.4889, 0.5964, 0.7116], ["O", 0.1033, 0.251, 0.1771], ["O", 0.432, 0.1924, 0.8779], ["O", 0.2994, 0.8655, 0.356], ["O", 0.5925, 0.0827, 0.5592], ["Sn", 0.4794, 0.2037, 0.4977], ["Sn", 0.6807, 0.0199, 0.4268], ["O", 0.973, 0.5597, 0.498], ["O", 0.3417, 0.6906, 0.9375], ["Sn", 0.5689, 0.7215, 0.5801], ["O", 0.1787, 0.6282, 0.4351], ["Ti", 0.9715, 0.1335, 0.1144], ["Ti", 0.2028, 0.1903, 0.5413], ["O", 0.0434, 0.1241, 0.5772], ["O", 0.8482, 0.629, 0.0325], ["O", 0.8455, 0.0068, 0.5207], ["O", 0.3492, 0.4499, 0.8491]]}, "run_times": ["r²SCAN and HSE06 on the channel's crystal in our DFT code (4 atoms): 11 s on 16 vCPUs (Intel Xeon).", "melt, quench and vibrations of the glass with PET-MAD, 6 runs (105 atoms): 1,969 to 2,118 s each on 4 vCPUs (AMD EPYC).", "r²SCAN relaxation of the glass in our DFT code, 6 runs (105 atoms): 303 to 502 s each on 16 vCPUs (Intel Xeon).", "levels of the glass in our DFT code, once with HSE06 and twice with dielectric-dependent PBE0, 6 runs (105 atoms): 465 to 864 s each on 16 vCPUs (Intel Xeon).", "melt and quench of the insulator on the channel with PET-MAD, 10 runs (288 atoms): 714 to 1,967 s each on 16 vCPUs (AMD EPYC, Intel Xeon).", "r²SCAN relaxation of the stack in our DFT code, 10 runs (378 atoms): 444 to 991 s each on 16 vCPUs (Intel Xeon)."]}